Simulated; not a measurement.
{"formula": "Ba2Rh3IrO12", "space_group": "R3m", "property": "orbital make-up of the electronic states", "method": {"name": "r²SCAN, with Löwdin's projections of the states", "program": "our DFT code", "known_error": "In our tests on 61 crystals, our DFT code and VASP agreed within 0.05 eV on a centre and 1 point on a share nine times in ten, but another choice of orbitals often changes a share by 10 to 60% of itself, and typically moves a centre by 0.1 eV, or by 0.3 for an early metal's d and 0.7 for a metal's p."}, "notes": ["Our DFT code projects the states on free atoms' orbitals, made orthogonal by Löwdin's method, and our own script averages over energy, so counts and shares are approximate.", "A shell's centre is the mean energy of the middle 80% of its filled states, over all its element's atoms, and its marks are the means around their 10% and 90% points. Its count includes its share of the bonds, so a formally empty shell has one too.", "What a shell has below the lowest energy that is counted, as in the 2s bands of N, O and F, is left out, so its count can be short.", "Energies are from the Fermi level, and states are counted down to −12 eV, or −17 for Ba 5p. A shell may have gaps between its marks, so its centre is a mean and needn't be a level. Weight in a distant band can pull a mark far out, and the centre too.", "Densities of states are of both spins, and are converged to about 5%, except beside narrow peaks and in dips. Those at the Fermi level are averaged over about 0.1 eV, so beside a steep edge they take in its tail.", "The rest of the states lies in shells that aren't named, such as most elements' outer s, or in no orbital, as between the atoms. Most metals' empty p shells aren't projected on, so their neighbours' counts and shares take in part of that weight.", "The empty d shell of Ba is projected on for the shares, and not for the counts.", "The d shell of Ba is wide enough to take in part of the neighbours' states, so its weight at the Fermi level can be too high.", "These states are calculated without spin–orbit coupling, which would split Ba 5p and Ir 5d.", "The remaining notes are on the crystal's structure and ground state.", "Without a U, r²SCAN can turn an insulating oxide or halide with moments into a metal.", "The magnetic orders were compared without spin–orbit coupling, which is strong on Rh and Ir, and can change which is lowest.", "r²SCAN can give a metal moments that are too large, or that the real one lacks, and can choose the wrong order."], "caution": "The crystal's structure or ground state is in some doubt; see the notes after the results.", "values": {"filled_shells": {"Ba 5p": {"electrons_per_atom": 5.9, "centre_eV": -11.89, "lower_mark_eV": -12.0, "upper_mark_eV": -11.6}, "Rh 4d": {"electrons_per_atom": 6.8, "centre_eV": -3.73, "lower_mark_eV": -6.8, "upper_mark_eV": -0.5}, "Ir 5d": {"electrons_per_atom": 6.1, "centre_eV": -5.07, "lower_mark_eV": -7.8, "upper_mark_eV": -0.4}, "O 2p": {"electrons_per_atom": 4.9, "centre_eV": -3.39, "lower_mark_eV": -6.7, "upper_mark_eV": -0.9}}, "states_at_the_fermi_level_per_eV_per_atom": 0.43, "mean_states_per_eV_per_atom_in_ranges_from_the_fermi_level": {"−1.5 to 0 eV": 0.69, "−0.3 to 0 eV": 0.58, "0 to 0.3 eV": 0.29, "0 to 1.5 eV": 0.3}, "shares_at_the_fermi_level_percent": {"O 2p": 48, "Rh 4d": 31, "Ir 5d": 16, "Ba 5d": 1, "the rest": 3}, "states_at_the_fermi_level_per_eV_per_atom_of_its_element": {"Ba 5d": 0.056, "Rh 4d": 0.79, "Ir 5d": 1.26, "O 2p": 0.31}}, "structure": {"cell": {"a": 7.055, "c": 17.383}, "sites": [["Ba", "3a", 0, 0, 0], ["Ba", "3a", 0, 0, 0.25], ["Rh", "9b", 0.1655, 0.8345, 0.4924], ["Ir", "3a", 0, 0, 0.6614], ["O", "9b", 0.1313, 0.8687, 0.6025], ["O", "9b", 0.1313, 0.8687, 0.86], ["O", "9b", 0.1932, 0.8068, 0.134], ["O", "9b", 0.2007, 0.7993, 0.3846]], "relaxed_in": "r²SCAN", "starting_structure": "a calculated one from the Alexandria database"}, "ground_state": {"method": "r²SCAN", "program": "our DFT code", "energy_above_hull_meV_per_atom": 94, "magnetic_order": "ferrimagnetic", "kind_of_order_is_decided_in_this_method": false}, "notes_on_the_results": {"notes": ["Within 1.5 eV of the Fermi level the density of states, per eV and atom and averaged over about 0.1 eV, is highest (1.00) at −0.55 eV. It stays above half of that from −1.33 to −0.03 eV. Within 1.5 eV of the Fermi level it is lowest (0.000) at the upper end of that range.", "The remaining notes are on the crystal's structure and ground state.", "The crystal's relaxation began in space group R-3m with 18 atoms in the primitive cell, and didn't keep that symmetry.", "The magnetic order is undecided, since the lowest states are too close to rank with confidence."]}, "run_times": {"this_property": ["Our DFT code, r²SCAN single point with density of states, 2 runs (36 atoms, 108 k-points, 864-point k-mesh for the density of states, spin-polarised): 25 to 33 min each on 16 vCPUs (Intel Xeon).", "Of these, the runs added for the analysis of the shells (methods run: r²SCAN) used 8.8 vCPU-hours.", "Of these, the runs added for the analysis of the Fermi level (methods run: r²SCAN) used 6.7 vCPU-hours.", "A calculation may also rest on runs that weren't added for it."]}}